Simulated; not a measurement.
{"material": "I-42m Zr₃GeO₈(001) on I4/m XeIF₇(001)", "family": "junctions of semiconductors and insulators", "design": {"substrate": "XeIF7", "film": "Zr3GeO8", "fit": 1}, "method": "One abrupt interface between two stoichiometric slabs in vacuum, at 0 K, with the film strained to the substrate. Indices are on the axes of each space group's standard setting. Each crystal was relaxed beforehand in r²SCAN+rVV10 in VASP. The learned potential PET-MAD ranked its faces and endings, and with D3 chose the arrangement, and but for magnetic metals and some other magnets set the film's thinning and inner displacements and each slab's far face, which DFT holds as they are. r²SCAN+rVV10 in our DFT code (PAW, 480 eV, dipole correction) relaxed up to 6 Å on each side of the interface, and the same atoms of each slab alone, for up to three pairs of endings. The values are those of the pair with the highest work of separation less the cost of its two cuts, which is the potential's less what the bare slabs gain in DFT. Band edges are those of the unstrained bulk crystals in HSE06, plus any spin–orbit shift from r²SCAN in VASP, lined up by the atoms' potentials in each slab's middle, and followed to the interface along any field there.", "check_against_measurements": {"summary": "The valence offsets were compared with published measurements on 103 pairs, whatever face was measured, and the conduction offsets on 40, many of them derived from measured gaps. They were 0.91 and 0.93 eV off (root mean square). Half of the valence offsets were within 0.38 eV, but 19 missed by over 1 eV, and the worst by 3.9 eV. Sorted afterwards, those with a face that is said to be made neutral by a partly filled plane, or with a warning of a field, did no better than predicting no change, and those with a gap of over 6 eV were about 1.2 eV off. The work and the dipole are unchecked. About a fifth of the library was added after this comparison: most of its magnets, ordered alloys and semimetals, every crystal of over 24 atoms, and those with Pr, Nd or a noble gas.", "properties": {"valence offset": {"bar": "missed, with a mean error in a change of 0.92 eV, against a bar of 0.35 and 1.76 for predicting no change", "least_change_taken_as_resolved": "0.95 eV"}, "conduction offset": {"bar": "missed, with a mean error in a change of 0.70 eV, against a bar of 0.35 and 1.42 for predicting no change", "least_change_taken_as_resolved": "0.95 eV"}}}, "known_limit": "Our DFT code often warns that a k-mesh, which is shifted off Γ, lacks the crystal's symmetry. For 107 bulk crystals with that warning, the HSE06 gaps were within 0.1 eV of VASP's. Its effect on the slabs is untested.", "warnings": ["Nothing tests how far the two crystals would react in time, or whether this interface could be grown. Other faces, endings or oxygen contents can give very different values."], "caution": "Some of these results are doubtful; see the notes after them.", "substrate": {"formula": "XeIF7", "space_group": "I4/m", "lattice_lengths_A": [7.415, 7.415, 10.536], "face": "(001)", "cells_in_the_ending": 1, "outer_planes_before_relaxing": "F, F₄ at 1.5 Å, I at 1.8 Å", "on_the_relaxed_bare_face": "each element's outermost atom lies at a depth of 0.0 Å for F, 1.8 Å for I and 4.1 Å for Xe", "hse06_gap_eV": 4.69, "r2scan_rvv10_gap_without_spin_orbit_coupling_eV": 3.56, "spin_orbit_coupling_included": true, "bare_ionisation_energy_eV": 10.3, "bare_electron_affinity_eV": 5.61}, "film": {"formula": "Zr3GeO8", "space_group": "I-42m", "lattice_lengths_A": [5.009, 5.009, 10.454], "face": "(001)", "cells_in_the_ending": 1, "outer_planes_before_relaxing": "O₂, ZrGe at 0.9 Å, O₂ at 1.9 Å, O₂ at 2.6 Å", "on_the_relaxed_bare_face": "each element's outermost atom lies at a depth of 0.0 Å for O, 0.6 Å for Ge and 0.9 Å for Zr", "note": "The lattice lengths are the unstrained crystal's, and the bare levels the strained film's.", "hse06_gap_eV": 5.72, "r2scan_rvv10_gap_without_spin_orbit_coupling_eV": 4.58, "spin_orbit_coupling_included": true, "bare_ionisation_energy_eV": 8.74, "bare_electron_affinity_eV": 3.02}, "fit": "2 cells of Zr₃GeO₈(001) on 1 of XeIF₇(001), with [110] along [100], in 55.0 Å² and 168 atoms; the film is strained by +4.7% and +4.7% in the plane and −2.6% along its normal", "values": {"valence_offset_eV": 2.24, "conduction_offset_eV": 3.26, "work_of_separation_J_per_m2": 0.17, "shortest_distance_across_A": 2.5, "interface_dipole_eV": 0.67, "alignment": "staggered (type II), with the lower conduction edge in XeIF₇ and the higher valence edge in Zr₃GeO₈"}, "standard_errors": {"valence_offset_eV": 0.03, "conduction_offset_eV": 0.03, "shortest_distance_across_A": 0.06}, "definitions": {"valence_offset_eV": "The film's valence edge less the substrate's.", "conduction_offset_eV": "The film's conduction edge less the substrate's.", "work_of_separation_J_per_m2": "The energy to part the interface into two relaxed slabs, with the film still strained.", "shortest_distance_across_A": "The shortest distance between an atom of the substrate and one of the film.", "interface_dipole_eV": "How far joining raises the film's levels against the substrate's, from where a common vacuum level puts them.", "standard_errors": "Rough allowances for tied endings, a field in a slab, charge in r²SCAN's bands or a semimetal's gap on the k-mesh. They aren't statistical, and leave out the method's own error."}, "search": ["the learned potential PET-MAD, with D3's dispersion, relaxed 32 placings of 2 pairs of endings, and has a work of separation of 0.23 J/m² for this one", "XeIF₇ ends, before relaxing and in one cell of its face, in F, F₄ at 1.5 Å, I at 1.8 Å", "Zr₃GeO₈ ends, before relaxing and in one cell of its face, in O₂, ZrGe at 0.9 Å, O₂ at 1.9 Å, O₂ at 2.6 Å"], "other_endings": ["in the same DFT with Zr₃GeO₈ ending in O₂, Zr₂ at 1.0 Å, O₂ at 1.9 Å, O₂ at 2.6 Å, which ranks 0.02 J/m² behind: valence offset +2.18 eV, conduction offset +3.20 eV, dipole +0.67 eV and work of separation 0.17 J/m², with a bare ionisation energy of 8.79 eV for Zr₃GeO₈ and Zr–F nearest across (its joined cell's furthest atom, of O, moved 0.46 Å; less sure, for a field in a slab)", "another pair of endings ties with the first, in this ranking or in the potential's alone, so its values could have come first"], "bonding": "shortest distance across 2.50 Å (Zr–F, the film's atom first); contacts within 1.17 times their covalent radii and 0.7 Å of both atoms' shortest: Zr–F 1.8 per nm² at 2.50 Å", "structure": {"cell_A": [[7.415, 0.0, 0.0], [0.0, 7.415, 0.0], [0.0, 0.0, 60.48]], "symbols": "F F F F F I Xe Xe F F F F F I F F F F F F F F I F Xe Xe F F F F F I F F F F F F F F I F Xe Xe F F F F F I F F F F F F F F I F Xe Xe F F F F I F F F F F O O Zr Zr O O O O Zr Ge O O O O Zr Zr O O O O Zr Ge O O O O Zr Zr O O O O Zr Ge O O O O Zr Zr O O O O Zr Ge O O O O Zr Zr O O O O Zr Ge O O O O Zr Zr O O O O Zr Ge O O O O Zr Zr O O O O Zr Ge O O O O Zr Zr O O O O Zr Ge O O", "substrate_atoms": 72, "positions_from_the_learned_potential_A": [[3.73, 3.7, 7.87], [1.91, 4.25, 9.43], [4.26, 5.51, 9.45], [5.54, 3.15, 9.44], [3.18, 1.88, 9.42], [3.72, 3.7, 9.73], [0.02, 3.71, 12.03], [3.72, 7.41, 12.04], [5.58, 4.51, 12.02], [1.89, 2.91, 12.02], [4.52, 1.86, 12.03], [2.92, 5.56, 12.01], [0.01, 7.41, 13.25], [3.71, 3.71, 14.23], [5.53, 3.22, 14.55], [3.23, 1.89, 14.54], [1.89, 4.19, 14.54], [4.19, 5.53, 14.55], [5.6, 0.48, 14.78], [0.47, 1.82, 14.79], [1.83, 6.95, 14.79], [6.93, 5.59, 14.79], [0.0, 0.0, 15.13], [3.71, 3.71, 16.09], [3.71, 0.0, 17.32], [0.0, 3.71, 17.32], [1.83, 0.79, 17.32], [5.59, 6.63, 17.32], [0.79, 5.59, 17.32], [6.63, 1.83, 17.32], [3.71, 3.71, 18.55], [0.0, 0.0, 19.51], [1.81, 6.94, 19.84], [6.94, 5.61, 19.84], [5.61, 0.48, 19.84], [0.48, 1.81, 19.84], [1.9, 4.19, 20.07], [4.19, 5.52, 20.07], [5.52, 3.23, 20.07], [3.23, 1.9, 20.07], [3.71, 3.71, 20.39], [0.0, 0.0, 21.35], [0.0, 3.71, 22.59], [3.71, 0.0, 22.59], [5.54, 4.5, 22.59], [1.88, 2.92, 22.59], [4.5, 1.88, 22.59], [2.92, 5.54, 22.59], [0.0, 0.0, 23.82], [3.71, 3.71, 24.78], [5.53, 3.23, 25.12], [3.23, 1.88, 25.11], [1.89, 4.19, 25.13], [4.18, 5.53, 25.14], [5.59, 0.48, 25.36], [0.48, 1.82, 25.37], [1.83, 6.94, 25.38], [6.93, 5.59, 25.36], [7.41, 7.41, 25.68], [3.71, 3.7, 26.67], [3.72, 7.41, 27.88], [0.02, 3.69, 27.87], [1.84, 0.78, 27.95], [5.6, 6.61, 27.89], [0.81, 5.57, 27.9], [6.66, 1.81, 27.91], [0.01, 7.4, 30.01], [1.78, 6.82, 30.44], [6.84, 5.62, 30.35], [5.64, 0.55, 30.34], [0.53, 1.76, 30.49], [7.34, 7.32, 31.97], [4.1, 6.9, 52.61], [4.1, 3.41, 52.61], [5.96, 7.01, 51.71], [2.25, 7.01, 51.71], [2.64, 1.45, 50.9], [5.56, 1.45, 50.89], [4.12, 6.72, 50.04], [4.1, 3.59, 50.04], [4.11, 1.45, 49.2], [4.11, 5.16, 49.16], [6.24, 1.46, 48.28], [1.98, 1.43, 48.28], [4.1, 2.87, 47.55], [4.11, 0.02, 47.55], [2.25, 7.01, 46.63], [5.96, 7.01, 46.63], [6.39, 1.44, 45.71], [1.82, 1.45, 45.71], [4.13, 3.0, 45.01], [4.07, 7.32, 45.01], [4.11, 5.15, 44.09], [4.11, 1.45, 44.09], [2.56, 1.47, 43.16], [5.65, 1.42, 43.16], [4.1, 6.57, 42.46], [4.11, 3.73, 42.46], [5.96, 7.01, 41.54], [2.25, 7.01, 41.54], [2.68, 1.44, 40.62], [5.52, 1.45, 40.62], [4.13, 6.7, 39.92], [4.07, 3.61, 39.92], [4.11, 1.45, 39.0], [4.11, 5.16, 39.0], [6.24, 1.58, 38.16], [1.96, 1.43, 38.11], [4.05, 2.78, 37.32], [4.1, 7.38, 37.31], [2.29, 6.83, 36.49], [5.91, 6.68, 36.4], [6.18, 1.21, 35.64], [1.51, 1.19, 35.63], [3.56, 2.84, 34.63], [3.64, 7.01, 34.65], [3.72, 4.9, 34.02], [3.66, 1.22, 33.73], [2.0, 1.21, 33.09], [5.32, 1.27, 33.15], [0.39, 3.19, 52.61], [0.39, 7.12, 52.61], [2.25, 3.3, 51.71], [5.95, 3.3, 51.71], [6.35, 5.15, 50.9], [1.85, 5.16, 50.89], [0.41, 3.01, 50.04], [0.39, 7.3, 50.04], [0.4, 5.16, 49.2], [0.4, 1.45, 49.16], [2.53, 5.17, 48.28], [5.68, 5.14, 48.28], [0.39, 6.57, 47.55], [0.41, 3.73, 47.55], [5.96, 3.3, 46.63], [2.25, 3.3, 46.63], [2.68, 5.15, 45.71], [5.52, 5.16, 45.71], [0.42, 6.7, 45.01], [0.37, 3.61, 45.01], [0.4, 1.45, 44.09], [0.4, 5.16, 44.09], [6.26, 5.18, 43.16], [1.95, 5.13, 43.16], [0.39, 2.87, 42.46], [0.41, 0.02, 42.46], [2.25, 3.3, 41.54], [5.96, 3.3, 41.54], [6.39, 5.15, 40.62], [1.82, 5.16, 40.62], [0.42, 3.0, 39.92], [0.37, 7.32, 39.92], [0.4, 5.15, 39.0], [0.4, 1.45, 39.0], [2.53, 5.29, 38.17], [5.67, 5.15, 38.12], [0.34, 6.49, 37.32], [0.39, 3.67, 37.3], [6.0, 3.09, 36.46], [2.19, 2.98, 36.4], [2.44, 4.94, 35.67], [5.22, 4.9, 35.64], [7.26, 6.5, 34.6], [7.33, 3.28, 34.62], [0.02, 1.15, 33.95], [7.35, 4.89, 33.69], [5.64, 4.87, 33.08], [1.63, 4.89, 33.12]], "relaxed_positions_A": [[3.73, 3.7, 7.87], [1.91, 4.25, 9.43], [4.26, 5.51, 9.45], [5.54, 3.15, 9.44], [3.18, 1.88, 9.42], [3.72, 3.7, 9.73], [0.02, 3.71, 12.03], [3.72, 7.41, 12.04], [5.58, 4.51, 12.02], [1.89, 2.91, 12.02], [4.52, 1.86, 12.03], [2.92, 5.56, 12.01], [0.01, 7.41, 13.25], [3.71, 3.71, 14.23], [5.53, 3.22, 14.55], [3.23, 1.89, 14.54], [1.89, 4.19, 14.54], [4.19, 5.53, 14.55], [5.6, 0.48, 14.78], [0.47, 1.82, 14.79], [1.83, 6.95, 14.79], [6.93, 5.59, 14.79], [0.0, 0.0, 15.13], [3.71, 3.71, 16.09], [3.71, 0.0, 17.32], [0.0, 3.71, 17.32], [1.83, 0.79, 17.32], [5.59, 6.63, 17.32], [0.79, 5.59, 17.32], [6.63, 1.83, 17.32], [3.71, 3.71, 18.55], [0.0, 0.0, 19.51], [1.81, 6.94, 19.84], [6.94, 5.61, 19.84], [5.61, 0.48, 19.84], [0.48, 1.81, 19.84], [1.9, 4.19, 20.07], [4.19, 5.52, 20.07], [5.52, 3.23, 20.07], [3.23, 1.9, 20.07], [3.71, 3.71, 20.39], [0.0, 0.0, 21.35], [0.0, 3.71, 22.59], [3.71, 0.0, 22.59], [5.54, 4.5, 22.59], [1.88, 2.92, 22.59], [4.5, 1.88, 22.59], [2.92, 5.54, 22.59], [0.0, 0.0, 23.82], [3.71, 3.71, 24.78], [5.52, 3.23, 25.12], [3.23, 1.9, 25.12], [1.9, 4.18, 25.11], [4.19, 5.52, 25.11], [5.61, 0.49, 25.34], [0.48, 1.8, 25.34], [1.81, 6.93, 25.33], [6.94, 5.6, 25.33], [7.42, 7.41, 25.67], [3.71, 3.71, 26.64], [3.71, 7.38, 27.84], [0.02, 3.68, 27.86], [1.85, 0.77, 27.85], [5.57, 6.58, 27.81], [0.81, 5.54, 27.83], [6.65, 1.81, 27.86], [-0.01, 7.35, 30.06], [1.79, 6.88, 30.41], [6.92, 5.54, 30.31], [5.58, 0.38, 30.32], [0.41, 1.74, 30.48], [7.33, 7.26, 31.93], [4.12, 6.91, 52.64], [4.12, 3.42, 52.64], [5.97, 7.02, 51.74], [2.26, 7.02, 51.75], [2.66, 1.46, 50.93], [5.58, 1.46, 50.92], [4.14, 6.73, 50.07], [4.12, 3.6, 50.07], [4.13, 1.46, 49.23], [4.13, 5.17, 49.19], [6.26, 1.47, 48.31], [2.0, 1.45, 48.31], [4.12, 2.88, 47.58], [4.13, 0.04, 47.58], [2.27, 7.02, 46.66], [5.98, 7.02, 46.66], [6.41, 1.45, 45.74], [1.83, 1.47, 45.74], [4.15, 3.01, 45.04], [4.09, 7.33, 45.04], [4.13, 5.17, 44.12], [4.12, 1.46, 44.12], [2.58, 1.48, 43.19], [5.67, 1.43, 43.2], [4.12, 6.59, 42.49], [4.13, 3.74, 42.49], [5.98, 7.02, 41.57], [2.27, 7.02, 41.57], [2.7, 1.45, 40.65], [5.54, 1.47, 40.65], [4.15, 6.72, 39.95], [4.09, 3.62, 39.95], [4.13, 1.46, 39.03], [4.12, 5.17, 39.03], [6.26, 1.58, 38.18], [1.97, 1.44, 38.13], [4.07, 2.8, 37.35], [4.11, 7.4, 37.34], [2.3, 6.85, 36.52], [5.92, 6.71, 36.44], [6.17, 1.23, 35.68], [1.5, 1.22, 35.66], [3.56, 2.85, 34.65], [3.62, 7.04, 34.67], [3.74, 4.92, 34.05], [3.66, 1.23, 33.75], [1.98, 1.22, 33.1], [5.32, 1.26, 33.15], [0.41, 3.2, 52.64], [0.41, 7.13, 52.64], [2.27, 3.31, 51.74], [5.97, 3.31, 51.75], [6.37, 5.17, 50.93], [1.87, 5.17, 50.92], [0.43, 3.02, 50.07], [0.41, 7.31, 50.07], [0.42, 5.17, 49.23], [0.42, 1.46, 49.19], [2.55, 5.18, 48.31], [5.7, 5.15, 48.31], [0.41, 6.59, 47.58], [0.42, 3.74, 47.58], [5.98, 3.31, 46.66], [2.27, 3.31, 46.66], [2.7, 5.16, 45.74], [5.54, 5.17, 45.74], [0.44, 6.72, 45.04], [0.38, 3.62, 45.04], [0.42, 1.46, 44.12], [0.42, 5.17, 44.12], [6.28, 5.19, 43.19], [1.97, 5.14, 43.2], [0.41, 2.88, 42.49], [0.42, 0.04, 42.49], [2.27, 3.31, 41.57], [5.98, 3.31, 41.57], [6.41, 5.16, 40.65], [1.83, 5.17, 40.65], [0.44, 3.01, 39.95], [0.38, 7.33, 39.95], [0.42, 5.17, 39.03], [0.42, 1.46, 39.03], [2.55, 5.29, 38.18], [5.68, 5.15, 38.14], [0.36, 6.51, 37.35], [0.4, 3.69, 37.33], [6.0, 3.12, 36.51], [2.21, 3.01, 36.44], [2.44, 4.96, 35.68], [5.21, 4.93, 35.67], [7.27, 6.53, 34.64], [7.32, 3.32, 34.65], [0.04, 1.2, 34.02], [7.36, 4.92, 33.73], [5.65, 4.9, 33.1], [1.62, 4.93, 33.13]], "largest_force_eV_per_A": 0.069}, "notes_on_the_results": {"warnings": ["In the slab of Zr₃GeO₈, the elements' potentials have shifted from the bulk's by amounts that differ by 0.60 eV, and their mean places its edges.", "XeIF₇ relaxed to a volume 10% under that of the measured structure from which it started.", "This crystal is an adduct of XeF₂ and IF₅ molecules."]}, "run_times": ["structure search with the learned potential PET-MAD and D3 (168 atoms): 577 s on 16 vCPUs (AMD EPYC).", "r²SCAN+rVV10 potentials and edges of a bulk crystal in our DFT code, 2 runs (12 to 18 atoms): 9 s each on 16 vCPUs (AMD EPYC, Intel Xeon).", "HSE06 band edges of a bulk crystal in our DFT code, 2 runs (12 to 18 atoms): 13 to 17 s each on 16 vCPUs (AMD EPYC).", "r²SCAN+rVV10 relaxation of a slab in our DFT code, 5 runs (72 to 168 atoms): 75 to 621 s each on 16 vCPUs (AMD EPYC, Intel Xeon).", "r²SCAN+rVV10 single point of a slab in our DFT code, 5 runs (72 to 168 atoms): 45 to 329 s each on 16 vCPUs (AMD EPYC)."]}